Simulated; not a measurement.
{"formula": "Ca2MnO3(PO4)", "space_group": "Cm", "property": "effective masses", "method": {"name": "r²SCAN+U without spin–orbit coupling or phonons, as the bare bands' conductivity masses, averaged over each edge's carriers at 300 K", "program": "The DFT code and BoltzTraP2 26.3.1"}, "notes": ["A carrier's mass is the harmonic mean over directions.", "The distance to the next band is the least at one k-point, among the states within 0.1 eV of the edge.", "The moments are held in their order, which a real crystal may have lost at 300 K. Another order, even of nearly the same energy, can halve or double a heavy mass.", "These masses can depend strongly on the U, and with the same U two codes differed by a quarter in one of our tests. Real carriers in such a crystal may hop as small polarons, which are left out.", "The remaining notes are on the crystal's structure and ground state.", "In our tests on oxides, the gap in r²SCAN with a U missed measured ones by 0.5 eV on average, and was about as often too wide as too narrow.", "r²SCAN+U can choose the wrong magnetic order, or give one to a crystal that really has none."], "caution": "Some of these results are doubtful; see the notes after them.", "values": {"electron_mass_mₑ": 3.6, "electron_masses_by_direction_mₑ": {"along a": 1.6, "normal to the ab plane": 9.3, "along b": 9.5}, "electron_density_of_states_mass_mₑ": 4.0, "effective_density_of_conduction_states_at_300_K_per_cm3": 2e+20, "distance_to_the_next_conduction_band_of_its_spin_eV": 0.42, "hole_mass_mₑ": 33, "hole_masses_by_direction_mₑ": {"at 5° from a": 28, "along b": 29, "at 5° from the normal to the ab plane": 48}, "hole_density_of_states_mass_mₑ": 20, "effective_density_of_valence_states_at_300_K_per_cm3": 2.2e+21, "distance_to_the_next_valence_band_of_its_spin_eV": 0.08}, "structure": {"cell": {"a": 6.995, "b": 9.161, "c": 4.756, "beta": 100.64}, "sites": [["Ca", "4b", 0, 0.1949, 0], ["Mn", "2a", 0.287, 0, 0.5837], ["P", "2a", 0.7269, 0, 0.4155], ["O", "2a", 0.1526, 0, 0.2586], ["O", "2a", 0.534, 0, 0.5433], ["O", "2a", 0.8879, 0, 0.6814], ["O", "4b", 0.2318, 0.3622, 0.2339], ["O", "4b", 0.2647, 0.1526, 0.7644]], "relaxed_in": "r²SCAN+U (U = 1.7 eV on Mn)", "starting_structure": "a calculated one from the Open Quantum Materials Database"}, "ground_state": {"method": "r²SCAN+U", "program": "dft", "energy_above_hull_meV_per_atom": 141, "magnetic_order": "antiferromagnetic"}, "notes_on_the_results": {"notes": ["The gap of these bands, 1.97 eV, is well under HSE06's, 3.35, but HSE06 can overstate the gaps of such compounds, so either may be the nearer.", "The magnetic cell is twice as large as the crystal's primitive cell. That folds the bands, so the next band can be the same one, brought from another wavevector."], "on_the_method": {"known_error": "We have no test on magnets or on bands as narrow as its electrons' and holes', whose masses depend strongly on the functional and the U, and whose real carriers often hop as small polarons."}}, "run_times": {"this_property": ["r²SCAN+U single point with band energies, 5 runs (22 atoms, 144 k-points, spin-polarised): from 27 s (bands at 24 k-points) to 2.2 min (bands at 320 k-points) on 16 vCPUs (AMD EPYC), summing to 7.0 min.", "BoltzTraP2, band interpolation and Boltzmann transport (22 atoms, 6 bands, 267 irreducible k-points): 5 s on 4 vCPUs (AMD EPYC).", "Together these used 1.9 vCPU-hours."]}}